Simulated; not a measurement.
{"formula": "NiVAsO6", "space_group": "P-31c", "property": "refractive index and optical absorption", "method": {"name": "r²SCAN+U by independent particles, moved to HSE06's gap, without excitons, local fields, phonons or spin–orbit coupling", "program": "dft", "known_error": "We have no test on magnets, and in our tests on 54 other crystals with direct gaps over 1.2 eV, it missed the refractive index measured below the gap by 3% on average."}, "notes": ["In a magnet one shift for all transitions is crude, and those within an ion's own shell, which colour many such crystals, are missing.", "The onsets share the error of HSE06's gap. In our tests on 44 magnetic insulators of 3d metals, HSE06 missed the measured gap, mostly an edge of absorption, by 0.7 eV on average, and was usually too wide.", "The remaining notes are on the crystal's structure and ground state.", "In our tests on oxides of divalent Mn or Ni, the gap in r²SCAN with a U was mostly too narrow, by up to 1.8 eV.", "r²SCAN+U can choose the wrong magnetic order, or give one to a crystal that really has none."], "caution": "Some of these results are doubtful; see the notes after them.", "values": {"refractive_index_at_long_wavelengths": 2.44, "electronic_permittivity": 5.95, "refractive_index_at_589_nm": 2.66, "refractive_index_at_589_nm_by_polarisation": {"across c": 2.72, "along c": 2.53}, "birefringence_at_long_wavelengths": 0.182, "birefringence_at_589_nm": 0.195, "abbe_number": null, "onset_of_direct_absorption_at_1_per_μm_eV": 2.79, "onset_above_band_gap_eV": 0.26, "onset_of_direct_absorption_at_10_per_μm_eV": 2.97, "direct_absorption_at_589_nm_per_μm": 0, "efficiency_of_an_ideal_solar_cell_0.5_μm_thick_by_direct_absorption_percent": 6.5}, "structure": {"cell": {"a": 4.83, "c": 8.784}, "sites": [["Ni", "2b", 0, 0, 0], ["V", "2c", "1/3", "2/3", 0.25], ["As", "2d", "2/3", "1/3", 0.25], ["O", "12i", 0.007, 0.3633, 0.6356]], "relaxed_in": "r²SCAN+U (U = 2.4 eV on Ni and 1 eV on V)", "starting_structure": "a calculated one from the Alexandria database"}, "ground_state": {"method": "r²SCAN+U", "program": "dft", "energy_above_hull_meV_per_atom": 76, "magnetic_order": "antiferromagnetic"}, "notes_on_the_results": {"notes": ["Every transition is moved up by 0.99 eV, which makes the least direct gap 2.77 eV, as in HSE06. The band gap in HSE06 is 2.53 eV, and without phonons nothing is absorbed between the two.", "The transition across r²SCAN+U's least direct gap, at Γ, is forbidden or nearly so: its Kane energy 2|p|²/m is under 0.01 eV. The first transition at that point whose mean Kane energy is 1 eV or more lies 0.80 eV higher.", "The polarisations' onsets lie close together: their spread, from where one reaches 1 per μm to where all do, is 0.02 eV.", "Up to 10 eV, the mean ε₂, smoothed by 0.1 eV, has peaks of 7.5 at 3.6 eV and 5.6 at 7.9 eV.", "The mean index rises by 0.2565 from 656 to 486 nm, for an Abbe number of 6.5, which doesn't count, since with phonons the crystal would absorb some of that light across its indirect gap.", "Sunlight (AM1.5G) offers 5.8 mA/cm² above the band gap of 2.53 eV, of which a film 500 nm thick on a mirror, with no reflection at its front, absorbs 3.2 by direct transitions. With only the radiative loss of a perfect absorber with that gap, a film's efficiency would be 6.5%."]}, "run_times": {"this_property": ["HSE06 single point with band energies (18 atoms, 48 k-points, bands at 3 k-points, spin-polarised): 54 s on 16 vCPUs (AMD EPYC).", "r²SCAN+U single point with independent-particle optics (18 atoms, 320 k-points, 146 bands, k·p interpolation between the k-points, spin-polarised): 71 s on 16 vCPUs (AMD EPYC).", "r²SCAN+U single point with independent-particle optics (18 atoms, 320 k-points, 1 k-point for the optics, 44 empty bands, spin-polarised): 32 s on 16 vCPUs (AMD EPYC).", "Together these used 42 vCPU-minutes."]}}